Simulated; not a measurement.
{"formula": "SmPS4", "space_group": "I4_1/acd", "property": "lattice thermal conductivity", "of": {"temperature_K": 300}, "method": {"name": "the phonons' Boltzmann equation with three-phonon, four-phonon and isotope scattering, and wave-like tunnelling between branches, on forces from r²SCAN", "program": "Our DFT code, phono3py 4.13 and FourPhonon 1.3, with our own scripts for the force constants", "known_error": "In our test of r²SCAN near 300 K on 44 crystals that are bonded in three dimensions, it lay typically 13% above single crystals' measured values and 50% above polycrystals', and one in ten was off by a factor of 2."}, "notes": ["The crystal is taken as perfectly ordered, and any mixing of its elements on one kind of site, as in a solid solution, would usually lower the conductivity, and greatly if their masses differ widely.", "The conductivity is a mean over directions, for the perfect lattice as it is at 0 K, whether or not that survives to this temperature.", "The force constants were fitted to the forces in 30 randomly displaced supercells, with Born charges found by perturbation theory in our DFT code with r²SCAN.", "The strongest bonds set the cubic forces' share, which says little of a loosely held atom.", "The carriers' medians are weighted by the heat that each mode carries, and that of the free path needn't be the product of the other two. These medians follow whichever modes still carry the heat, so more scattering can raise them.", "Branches are counted from the lowest at each wavevector.", "The phonons' mesh has 150 wavevectors, and a listed mode's share of the heat is that of all its equivalent wavevectors together. The modes nearest Γ also stand for the longer waves that the mesh misses, so their shares, and those of the lowest frequencies, depend on the mesh.", "Tunnelling between branches is in the conductivity, and is left out of the shares of the heat and of the medians.", "The 4f levels of Sm, which scatter phonons and hold heat in a real crystal, are left out.", "An element's sites are numbered in the order in which the structure lists them.", "Wavevectors q are in the reciprocal axes of the conventional cell.", "Our tests of these vibrations against measurement had no crystal with a partly filled 4f shell in the core.", "The remaining notes are on the crystal's structure and ground state.", "Sm is calculated as trivalent, with its 4f electrons held in the core, so their moment and levels are left out. Its PAW file is pslibrary's, regenerated with an added f projector that was set by agreement with VASP.", "Sm's empty 4f level may really lie below the conduction band, and narrow the gap.", "The gap in r²SCAN is usually too narrow, unless a real 4f level lies inside it."], "caution": "The crystal's structure or ground state is in some doubt; see the notes after the results.", "structure": {"origin_choice": 2, "cell": {"a": 10.862, "c": 19.284}, "sites": [["Sm", "8a", 0, 0.25, 0.375], ["Sm", "8b", 0, 0.25, 0.125], ["P", "16e", 0.0377, 0, 0.25], ["S", "32g", 0.0666, 0.0027, 0.8378], ["S", "32g", 0.0906, 0.1131, 0.0024]], "relaxed_in": "r²SCAN", "starting_structure": "a calculated one from the Materials Project"}, "values": {"conductivity_W_per_m_K": 2.0, "conductivity_by_axis_W_per_m_K": {"a": 1.9, "b": 1.9, "c": 2.0}, "isotopically_pure_conductivity_W_per_m_K": 2.0, "conductivity_in_100_nm_grains_W_per_m_K": 1.2, "conductivity_by_axis_within_one_100_nm_grain_W_per_m_K": {"a": 1.2, "b": 1.2, "c": 1.2}, "frequency_below_which_heat_is_carried_in_100_nm_grains_cm-1": {"50%": 37, "90%": 81}, "percent_of_heat_by_the_lowest_three_branches_in_100_nm_grains": 68, "lattice_thermal_diffusivity_mm2_per_s": 1.3, "isochoric_heat_capacity_MJ_per_m3_K": 1.51, "heat_carriers": {"median_free_path_nm": 77, "median_speed_km_per_s": 2.4, "median_lifetime_ps": 25, "percent_of_heat_capacity_that_carries_half_the_heat": 0.27}, "frequency_below_which_heat_is_carried_cm-1": {"50%": 31, "90%": 60}, "percent_of_heat_by_frequency_cm-1": {"0 to 20": 19, "20 to 30": 27, "30 to 40": 27, "40 to 50": 10, "50 to 60": 6, "60 to 70": 3, "70 to 80": 1, "80 to 90": 1, "over 90": 5}, "percent_of_heat_by_branch": {"1": 28, "2": 25, "3": 28, "4": 4, "5": 2, "6": 1, "7 to 144": 12}, "modes_that_carry_the_most_heat": [{"branch": 3, "at": "q = (1/5, 0, 1/3)", "equivalent_wavevectors": 8, "frequency_cm-1": 38, "speed_km_per_s": 4.0, "lifetime_ps": 26, "percent_of_heat": 7.2}, {"branch": 1, "at": "q = (1/5, 0, 0)", "equivalent_wavevectors": 4, "frequency_cm-1": 15, "speed_km_per_s": 2.3, "lifetime_ps": 130, "percent_of_heat": 7.2}, {"branch": 3, "at": "q = (1/5, 0, 0)", "equivalent_wavevectors": 4, "frequency_cm-1": 26, "speed_km_per_s": 4.0, "lifetime_ps": 34, "percent_of_heat": 6.0}, {"branch": 1, "at": "q = (1/5, 0, 1/3)", "equivalent_wavevectors": 8, "frequency_cm-1": 20, "speed_km_per_s": 2.3, "lifetime_ps": 59, "percent_of_heat": 5.5}, {"branch": 2, "at": "q = (1/5, 0, 0)", "equivalent_wavevectors": 4, "frequency_cm-1": 16, "speed_km_per_s": 2.5, "lifetime_ps": 76, "percent_of_heat": 5.3}, {"branch": 3, "at": "q = (1/5, 1/5, 0)", "equivalent_wavevectors": 4, "frequency_cm-1": 36, "speed_km_per_s": 3.8, "lifetime_ps": 34, "percent_of_heat": 4.6}, {"branch": 3, "at": "q = (0, 0, 1/3)", "equivalent_wavevectors": 2, "frequency_cm-1": 29, "speed_km_per_s": 4.9, "lifetime_ps": 36, "percent_of_heat": 4.3}, {"branch": 3, "at": "q = (1/5, 1/5, 1/3)", "equivalent_wavevectors": 8, "frequency_cm-1": 44, "speed_km_per_s": 3.4, "lifetime_ps": 19, "percent_of_heat": 3.5}], "heat_capacity_weighted_anharmonic_linewidth_percent_of_frequency": 2.7, "cubic_forces_at_classical_thermal_displacements_percent_of_harmonic": 16, "four_phonon_percent_of_heat_carrying_phonons_scattering": 6, "tunnelling_percent_of_conductivity": 13}, "ground_state": {"method": "r²SCAN", "program": "our DFT code", "energy_above_hull_meV_per_atom": 0, "magnetic_order_without_4f_moments": "none"}, "notes_on_the_results": {"notes": ["The conductivity would be 6% higher without four-phonon scattering, and unchanged in the relaxation-time approximation.", "Our own correction for the longest sound waves, which phono3py's mesh samples poorly, gives 19% of the conductivity.", "The grains' walls are taken to scatter every phonon. The conductivity in grains includes 0.26 W/(m K) of tunnelling, which was calculated again with the walls' scattering added to the modes' widths. The values by axis within one grain include tunnelling.", "Tunnelling isn't calculated again for the mean values without four-phonon scattering and with one isotope of each element, but is held at 0.26 W/(m K).", "By the fitted force constants, the lowest optical mode at Γ is 52 cm⁻¹, moving the atoms mostly perpendicular to c, with 69% of its kinetic energy on Sm (47% on Sm2 and 23% on Sm1) and 25% on S (13% on S1 and 12% on S2); and the lowest mode of the waves that double the cell, at the zone-boundary point q = (0, 0, 1), is 32 cm⁻¹, moving the atoms mostly perpendicular to c, with 58% of its kinetic energy on Sm (31% on Sm1 and 28% on Sm2) and 35% on S (22% on S2 and 14% on S1). Under 40 cm⁻¹ the fit can be off by tens of cm⁻¹, and can hide a weak instability. A mode can be low because its atoms are heavy, so these shares needn't show which atom is held most loosely.", "A separate calculation of its harmonic spectrum, by frozen waves, found no imaginary mode at its own wavevectors.", "The remaining notes are on the crystal's structure and ground state.", "Learned potentials relaxed some other structures of this formula and put them higher, and DFT didn't calculate them, so one may still be lower."]}, "run_times": {"this_property": ["Drawing of randomly displaced supercells: 4 s on 4 vCPUs (AMD EPYC).", "Our DFT code, r²SCAN single point, 34 runs: from 24 s (192 atoms, 2 k-points) to 4.7 min (240 atoms, 4 k-points) on 16 vCPUs, summing to 46 min.", "Our DFT code, r²SCAN DFPT permittivity and Born charges with their ground state (48 atoms, 16 k-points, 16-point k-mesh for the field's response in a reduced basis): 13 min on 16 vCPUs (Intel Xeon).", "phono3py and FourPhonon, phonon Boltzmann transport with three-phonon scattering and randomly sampled four-phonon processes, after a fit of force constants to given forces (48 atoms, 150 three-phonon q-points): 12 min on 16 vCPUs (AMD EPYC).", "Together these used 19 vCPU-hours."]}}